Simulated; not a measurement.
{"series": "XPS shifts: perfect cells of amorphous In–Ga–Zn oxide (In:Ga:Zn = 2:1:2)", "what_changes": "the cell, or the atom", "about": "These values are gathered from the members' own records, and the series may have further members that aren't given here. A pair of members is compared in the methods that have both. The methods disagree on it if two put it in opposite orders, each by more than any stated margin, and it's otherwise too close to tell if one is within that margin. Signs are counted likewise. A percentage is null where the mean size is within the margin. Agreement between methods doesn't show that they're right.", "quantities": [{"quantity": "the binding energy of O 1s less In 3d's, less the same in crystalline In₂O₃, in eV", "methods_and_checks": ["Plane-wave PAW DFT in VASP 6.6.1, with the potentials In_d, Ga_d_GW, Zn, O and H, at 450 eV, in a periodic amorphous cell of about 72 metal atoms, made self-consistent at the one k-point (¼, ¼, ¼). Each run begins with a rough one in PBEsol, which in a charged cell gives a BRMIX warning, as it starts from neutral atoms. Every run is a single point at a structure that r²SCAN relaxed in our DFT code, in a cell that a learned potential had quenched. r²SCAN and LAK are meta-GGAs, and HSE06 is a screened hybrid. A shift is a core electron's binding energy, as XPS sees it, less its element's mean in the perfect cell. An initial-state shift has no hole, and is that of the depth of r²SCAN's 1s level, for the metals too. A shift with the hole comes from the cost in total energy of taking an electron from one atom's O 1s, In 3d, Ga 2p or Zn 2p shell and out of the cell, while the valence electrons relax, without spin, and the atoms and the other core electrons are held. That cost less the 1s level's depth is set against its mean over eight O, or two atoms of that metal, drawn at random from the perfect cell, and the difference is added to the initial-state shift. So a cell's drawn atoms of one element have the same mean shift in every method, and the methods' agreement on the metals is partly by construction. The crystals were relaxed in r²SCAN in VASP, and then run likewise. In, Ga and Zn count as bonded to O within 2.65, 2.35 and 2.5 Å, and to H within 2.45, 2.2 and 2.25, and H to O within 1.3. An initial-state shift can have the wrong sign beside a defect: in our first 450 or so defects, r²SCAN's hole added 0.4 to 1.0 eV at a hydroxyl, and took 0.3 to 1.0 eV from a metal with trapped electrons, 0.2 ± 0.1 from a hydride's metal and 0.1 ± 0.2 from an O beside a vacancy. Beside a charged defect that was alone, with no free carriers, the shifts would be roughly 0.2 eV higher for each positive charge and lower for each negative one, which can be 100% of them, and that isn't added. The few drawn atoms leave the zero of the shifts with a hole unsure by about 0.04 eV, or 8% of a shift of 0.5 eV. In five defects' cells, a cutoff of 600 eV or four k-points moved r²SCAN's shifts by at most 0.01 eV, or 2% of their mean size. Between gases, such shifts were within about 5% of those of PySCF with all electrons, though each metal had only two or three gases. No larger cell was tried, and no second code has repeated a film. Against hydroxyls' measured O 1s shifts in eight crystalline hydroxides and oxyhydroxides, r²SCAN's were 14% (0.16 eV) off on average, mostly too small, which passes our bar of 25%. LAK's and HSE06's were 12% off. In amorphous InGaZnO₄, ZnGa₂O₄ and ZnAl₂O₄, seven separations of O 1s from a metal's line, less the same in that metal's own oxide, were 92% (0.23 eV) off in r²SCAN, which misses that bar, though the sources themselves scatter by 0.1 to 0.3 eV. The shifts of metal–metal bonds in GaSe and InSe had the right sign and were 33% too small, but are too few for a test. No shift at a vacancy or a hydride was checked."], "members": [{"member": "cell 1", "r²SCAN": 0.12, "LAK": 0.13, "HSE06": 0.09}, {"member": "cell 2", "r²SCAN": 0.01, "LAK": -0.01, "HSE06": -0.05}, {"member": "cell 3", "r²SCAN": 0.08, "LAK": 0.05, "HSE06": 0.04}, {"member": "cell 4", "r²SCAN": 0.03, "LAK": 0.03, "HSE06": -0.05}, {"member": "cell 5", "r²SCAN": 0.08, "LAK": 0.08, "HSE06": 0.02}, {"member": "cell 6", "r²SCAN": 0.08, "LAK": 0.06, "HSE06": 0.02}, {"member": "cell 7", "r²SCAN": 0.15, "LAK": 0.13, "HSE06": 0.12}], "agreement": {"margin": 0.05, "all methods": {"on_each_member's_sign": {"agree": 2, "disagree": 0, "too_close_to_tell": 5}, "on_each_pair's_order": {"agree": 9, "disagree": 0, "too_close_to_tell": 12}}, "LAK against r²SCAN": {"on_each_member's_sign": {"agree": 4, "disagree": 0, "too_close_to_tell": 3}, "on_each_pair's_order": {"agree": 9, "disagree": 0, "too_close_to_tell": 12}, "mean_difference": -0.0114, "mean_absolute_difference_as_percent_of_the_mean_size": 18.2, "mean_absolute_difference_in_changes_between_members_as_percent_of_their_mean_size": 30.0}, "HSE06 against r²SCAN": {"on_each_member's_sign": {"agree": 2, "disagree": 0, "too_close_to_tell": 5}, "on_each_pair's_order": {"agree": 10, "disagree": 0, "too_close_to_tell": 11}, "mean_difference": -0.0514, "mean_absolute_difference_as_percent_of_the_mean_size": 65.5, "mean_absolute_difference_in_changes_between_members_as_percent_of_their_mean_size": 38.3}}}, {"quantity": "the binding energy of O 1s less Ga 2p's, less the same in crystalline β-Ga₂O₃, in eV", "methods_and_checks": ["Plane-wave PAW DFT in VASP 6.6.1, with the potentials In_d, Ga_d_GW, Zn, O and H, at 450 eV, in a periodic amorphous cell of about 72 metal atoms, made self-consistent at the one k-point (¼, ¼, ¼). Each run begins with a rough one in PBEsol, which in a charged cell gives a BRMIX warning, as it starts from neutral atoms. Every run is a single point at a structure that r²SCAN relaxed in our DFT code, in a cell that a learned potential had quenched. r²SCAN and LAK are meta-GGAs, and HSE06 is a screened hybrid. A shift is a core electron's binding energy, as XPS sees it, less its element's mean in the perfect cell. An initial-state shift has no hole, and is that of the depth of r²SCAN's 1s level, for the metals too. A shift with the hole comes from the cost in total energy of taking an electron from one atom's O 1s, In 3d, Ga 2p or Zn 2p shell and out of the cell, while the valence electrons relax, without spin, and the atoms and the other core electrons are held. That cost less the 1s level's depth is set against its mean over eight O, or two atoms of that metal, drawn at random from the perfect cell, and the difference is added to the initial-state shift. So a cell's drawn atoms of one element have the same mean shift in every method, and the methods' agreement on the metals is partly by construction. The crystals were relaxed in r²SCAN in VASP, and then run likewise. In, Ga and Zn count as bonded to O within 2.65, 2.35 and 2.5 Å, and to H within 2.45, 2.2 and 2.25, and H to O within 1.3. An initial-state shift can have the wrong sign beside a defect: in our first 450 or so defects, r²SCAN's hole added 0.4 to 1.0 eV at a hydroxyl, and took 0.3 to 1.0 eV from a metal with trapped electrons, 0.2 ± 0.1 from a hydride's metal and 0.1 ± 0.2 from an O beside a vacancy. Beside a charged defect that was alone, with no free carriers, the shifts would be roughly 0.2 eV higher for each positive charge and lower for each negative one, which can be 100% of them, and that isn't added. The few drawn atoms leave the zero of the shifts with a hole unsure by about 0.04 eV, or 8% of a shift of 0.5 eV. In five defects' cells, a cutoff of 600 eV or four k-points moved r²SCAN's shifts by at most 0.01 eV, or 2% of their mean size. Between gases, such shifts were within about 5% of those of PySCF with all electrons, though each metal had only two or three gases. No larger cell was tried, and no second code has repeated a film. Against hydroxyls' measured O 1s shifts in eight crystalline hydroxides and oxyhydroxides, r²SCAN's were 14% (0.16 eV) off on average, mostly too small, which passes our bar of 25%. LAK's and HSE06's were 12% off. In amorphous InGaZnO₄, ZnGa₂O₄ and ZnAl₂O₄, seven separations of O 1s from a metal's line, less the same in that metal's own oxide, were 92% (0.23 eV) off in r²SCAN, which misses that bar, though the sources themselves scatter by 0.1 to 0.3 eV. The shifts of metal–metal bonds in GaSe and InSe had the right sign and were 33% too small, but are too few for a test. No shift at a vacancy or a hydride was checked."], "members": [{"member": "cell 1", "r²SCAN": -0.3, "LAK": -0.27, "HSE06": -0.32}, {"member": "cell 2", "r²SCAN": -0.35, "LAK": -0.36, "HSE06": -0.36}, {"member": "cell 3", "r²SCAN": -0.27, "LAK": -0.26, "HSE06": -0.27}, {"member": "cell 4", "r²SCAN": -0.43, "LAK": -0.42, "HSE06": -0.43}, {"member": "cell 5", "r²SCAN": -0.36, "LAK": -0.35, "HSE06": -0.37}, {"member": "cell 6", "r²SCAN": -0.33, "LAK": -0.31, "HSE06": -0.36}, {"member": "cell 7", "r²SCAN": -0.39, "LAK": -0.39, "HSE06": -0.38}], "agreement": {"margin": 0.05, "all methods": {"on_each_member's_sign": {"agree": 7, "disagree": 0}, "on_each_pair's_order": {"agree": 9, "disagree": 0, "too_close_to_tell": 12}}, "LAK against r²SCAN": {"on_each_member's_sign": {"agree": 7, "disagree": 0}, "on_each_pair's_order": {"agree": 11, "disagree": 0, "too_close_to_tell": 10}, "mean_difference": 0.01, "mean_absolute_difference_as_percent_of_the_mean_size": 3.7, "mean_absolute_difference_in_changes_between_members_as_percent_of_their_mean_size": 23.2}, "HSE06 against r²SCAN": {"on_each_member's_sign": {"agree": 7, "disagree": 0}, "on_each_pair's_order": {"agree": 10, "disagree": 0, "too_close_to_tell": 11}, "mean_difference": -0.00857, "mean_absolute_difference_as_percent_of_the_mean_size": 3.3, "mean_absolute_difference_in_changes_between_members_as_percent_of_their_mean_size": 24.6}}}, {"quantity": "the binding energy of O 1s less Zn 2p's, less the same in crystalline ZnO, in eV", "methods_and_checks": ["Plane-wave PAW DFT in VASP 6.6.1, with the potentials In_d, Ga_d_GW, Zn, O and H, at 450 eV, in a periodic amorphous cell of about 72 metal atoms, made self-consistent at the one k-point (¼, ¼, ¼). Each run begins with a rough one in PBEsol, which in a charged cell gives a BRMIX warning, as it starts from neutral atoms. Every run is a single point at a structure that r²SCAN relaxed in our DFT code, in a cell that a learned potential had quenched. r²SCAN and LAK are meta-GGAs, and HSE06 is a screened hybrid. A shift is a core electron's binding energy, as XPS sees it, less its element's mean in the perfect cell. An initial-state shift has no hole, and is that of the depth of r²SCAN's 1s level, for the metals too. A shift with the hole comes from the cost in total energy of taking an electron from one atom's O 1s, In 3d, Ga 2p or Zn 2p shell and out of the cell, while the valence electrons relax, without spin, and the atoms and the other core electrons are held. That cost less the 1s level's depth is set against its mean over eight O, or two atoms of that metal, drawn at random from the perfect cell, and the difference is added to the initial-state shift. So a cell's drawn atoms of one element have the same mean shift in every method, and the methods' agreement on the metals is partly by construction. The crystals were relaxed in r²SCAN in VASP, and then run likewise. In, Ga and Zn count as bonded to O within 2.65, 2.35 and 2.5 Å, and to H within 2.45, 2.2 and 2.25, and H to O within 1.3. An initial-state shift can have the wrong sign beside a defect: in our first 450 or so defects, r²SCAN's hole added 0.4 to 1.0 eV at a hydroxyl, and took 0.3 to 1.0 eV from a metal with trapped electrons, 0.2 ± 0.1 from a hydride's metal and 0.1 ± 0.2 from an O beside a vacancy. Beside a charged defect that was alone, with no free carriers, the shifts would be roughly 0.2 eV higher for each positive charge and lower for each negative one, which can be 100% of them, and that isn't added. The few drawn atoms leave the zero of the shifts with a hole unsure by about 0.04 eV, or 8% of a shift of 0.5 eV. In five defects' cells, a cutoff of 600 eV or four k-points moved r²SCAN's shifts by at most 0.01 eV, or 2% of their mean size. Between gases, such shifts were within about 5% of those of PySCF with all electrons, though each metal had only two or three gases. No larger cell was tried, and no second code has repeated a film. Against hydroxyls' measured O 1s shifts in eight crystalline hydroxides and oxyhydroxides, r²SCAN's were 14% (0.16 eV) off on average, mostly too small, which passes our bar of 25%. LAK's and HSE06's were 12% off. In amorphous InGaZnO₄, ZnGa₂O₄ and ZnAl₂O₄, seven separations of O 1s from a metal's line, less the same in that metal's own oxide, were 92% (0.23 eV) off in r²SCAN, which misses that bar, though the sources themselves scatter by 0.1 to 0.3 eV. The shifts of metal–metal bonds in GaSe and InSe had the right sign and were 33% too small, but are too few for a test. No shift at a vacancy or a hydride was checked."], "members": [{"member": "cell 1", "r²SCAN": -0.45, "LAK": -0.44, "HSE06": -0.42}, {"member": "cell 2", "r²SCAN": -0.42, "LAK": -0.43, "HSE06": -0.38}, {"member": "cell 3", "r²SCAN": -0.33, "LAK": -0.33, "HSE06": -0.31}, {"member": "cell 4", "r²SCAN": -0.49, "LAK": -0.48, "HSE06": -0.46}, {"member": "cell 5", "r²SCAN": -0.38, "LAK": -0.39, "HSE06": -0.36}, {"member": "cell 6", "r²SCAN": -0.32, "LAK": -0.29, "HSE06": -0.28}, {"member": "cell 7", "r²SCAN": -0.4, "LAK": -0.41, "HSE06": -0.34}], "agreement": {"margin": 0.05, "all methods": {"on_each_member's_sign": {"agree": 7, "disagree": 0}, "on_each_pair's_order": {"agree": 10, "disagree": 0, "too_close_to_tell": 11}}, "LAK against r²SCAN": {"on_each_member's_sign": {"agree": 7, "disagree": 0}, "on_each_pair's_order": {"agree": 11, "disagree": 0, "too_close_to_tell": 10}, "mean_difference": 0.00286, "mean_absolute_difference_as_percent_of_the_mean_size": 2.9, "mean_absolute_difference_in_changes_between_members_as_percent_of_their_mean_size": 22.8}, "HSE06 against r²SCAN": {"on_each_member's_sign": {"agree": 7, "disagree": 0}, "on_each_pair's_order": {"agree": 12, "disagree": 0, "too_close_to_tell": 9}, "mean_difference": 0.0343, "mean_absolute_difference_as_percent_of_the_mean_size": 8.6, "mean_absolute_difference_in_changes_between_members_as_percent_of_their_mean_size": 21.5}}}, {"quantity": "the Ga 2p shift of an atom drawn at random, with the hole, in eV", "methods_and_checks": ["Plane-wave PAW DFT in VASP 6.6.1, with the potentials In_d, Ga_d_GW, Zn, O and H, at 450 eV, in a periodic amorphous cell of about 72 metal atoms, made self-consistent at the one k-point (¼, ¼, ¼). Each run begins with a rough one in PBEsol, which in a charged cell gives a BRMIX warning, as it starts from neutral atoms. Every run is a single point at a structure that r²SCAN relaxed in our DFT code, in a cell that a learned potential had quenched. r²SCAN and LAK are meta-GGAs, and HSE06 is a screened hybrid. A shift is a core electron's binding energy, as XPS sees it, less its element's mean in the perfect cell. An initial-state shift has no hole, and is that of the depth of r²SCAN's 1s level, for the metals too. A shift with the hole comes from the cost in total energy of taking an electron from one atom's O 1s, In 3d, Ga 2p or Zn 2p shell and out of the cell, while the valence electrons relax, without spin, and the atoms and the other core electrons are held. That cost less the 1s level's depth is set against its mean over eight O, or two atoms of that metal, drawn at random from the perfect cell, and the difference is added to the initial-state shift. So a cell's drawn atoms of one element have the same mean shift in every method, and the methods' agreement on the metals is partly by construction. The crystals were relaxed in r²SCAN in VASP, and then run likewise. In, Ga and Zn count as bonded to O within 2.65, 2.35 and 2.5 Å, and to H within 2.45, 2.2 and 2.25, and H to O within 1.3. An initial-state shift can have the wrong sign beside a defect: in our first 450 or so defects, r²SCAN's hole added 0.4 to 1.0 eV at a hydroxyl, and took 0.3 to 1.0 eV from a metal with trapped electrons, 0.2 ± 0.1 from a hydride's metal and 0.1 ± 0.2 from an O beside a vacancy. Beside a charged defect that was alone, with no free carriers, the shifts would be roughly 0.2 eV higher for each positive charge and lower for each negative one, which can be 100% of them, and that isn't added. The few drawn atoms leave the zero of the shifts with a hole unsure by about 0.04 eV, or 8% of a shift of 0.5 eV. In five defects' cells, a cutoff of 600 eV or four k-points moved r²SCAN's shifts by at most 0.01 eV, or 2% of their mean size. Between gases, such shifts were within about 5% of those of PySCF with all electrons, though each metal had only two or three gases. No larger cell was tried, and no second code has repeated a film. Against hydroxyls' measured O 1s shifts in eight crystalline hydroxides and oxyhydroxides, r²SCAN's were 14% (0.16 eV) off on average, mostly too small, which passes our bar of 25%. LAK's and HSE06's were 12% off. In amorphous InGaZnO₄, ZnGa₂O₄ and ZnAl₂O₄, seven separations of O 1s from a metal's line, less the same in that metal's own oxide, were 92% (0.23 eV) off in r²SCAN, which misses that bar, though the sources themselves scatter by 0.1 to 0.3 eV. The shifts of metal–metal bonds in GaSe and InSe had the right sign and were 33% too small, but are too few for a test. No shift at a vacancy or a hydride was checked."], "members": [{"member": "cell 1, Ga 29 (4 O)", "r²SCAN": 0.28, "LAK": 0.29, "HSE06": 0.3}, {"member": "cell 1, Ga 37 (4 O)", "r²SCAN": -0.27, "LAK": -0.29, "HSE06": -0.3}, {"member": "cell 2, Ga 36 (4 O)", "r²SCAN": -0.01, "LAK": -0.01, "HSE06": -0.02}, {"member": "cell 2, Ga 39 (5 O)", "r²SCAN": 0.09, "LAK": 0.09, "HSE06": 0.1}, {"member": "cell 3, Ga 31 (4 O)", "r²SCAN": 0.02, "LAK": 0.01, "HSE06": 0.03}, {"member": "cell 3, Ga 36 (4 O)", "r²SCAN": -0.18, "LAK": -0.18, "HSE06": -0.19}, {"member": "cell 4, Ga 29 (4 O)", "r²SCAN": -0.23, "LAK": -0.25, "HSE06": -0.23}, {"member": "cell 4, Ga 41 (5 O)", "r²SCAN": -0.11, "LAK": -0.09, "HSE06": -0.1}, {"member": "cell 5, Ga 29 (5 O)", "r²SCAN": -0.14, "LAK": -0.13, "HSE06": -0.15}, {"member": "cell 5, Ga 39 (4 O)", "r²SCAN": -0.02, "LAK": -0.04, "HSE06": -0.02}, {"member": "cell 6, Ga 31 (4 O)", "r²SCAN": 0.03, "LAK": 0.02, "HSE06": 0.03}, {"member": "cell 6, Ga 39 (4 O)", "r²SCAN": 0.16, "LAK": 0.17, "HSE06": 0.16}, {"member": "cell 7, Ga 36 (4 O)", "r²SCAN": 0.12, "LAK": 0.11, "HSE06": 0.14}, {"member": "cell 7, Ga 37 (5 O)", "r²SCAN": -0.39, "LAK": -0.37, "HSE06": -0.41}], "agreement": {"margin": 0.05, "all methods": {"on_each_member's_sign": {"agree": 10, "disagree": 0, "too_close_to_tell": 4}, "on_each_pair's_order": {"agree": 78, "disagree": 0, "too_close_to_tell": 13}}, "LAK against r²SCAN": {"on_each_member's_sign": {"agree": 10, "disagree": 0, "too_close_to_tell": 4}, "on_each_pair's_order": {"agree": 78, "disagree": 0, "too_close_to_tell": 13}, "mean_difference": -0.00143, "mean_absolute_difference_as_percent_of_the_mean_size": 7.8, "mean_absolute_difference_in_changes_between_members_as_percent_of_their_mean_size": 7.6}, "HSE06 against r²SCAN": {"on_each_member's_sign": {"agree": 10, "disagree": 0, "too_close_to_tell": 4}, "on_each_pair's_order": {"agree": 79, "disagree": 0, "too_close_to_tell": 12}, "mean_difference": -0.000714, "mean_absolute_difference_as_percent_of_the_mean_size": 7.3, "mean_absolute_difference_in_changes_between_members_as_percent_of_their_mean_size": 7.7}}}, {"quantity": "the In 3d shift of an atom drawn at random, with the hole, in eV", "methods_and_checks": ["Plane-wave PAW DFT in VASP 6.6.1, with the potentials In_d, Ga_d_GW, Zn, O and H, at 450 eV, in a periodic amorphous cell of about 72 metal atoms, made self-consistent at the one k-point (¼, ¼, ¼). Each run begins with a rough one in PBEsol, which in a charged cell gives a BRMIX warning, as it starts from neutral atoms. Every run is a single point at a structure that r²SCAN relaxed in our DFT code, in a cell that a learned potential had quenched. r²SCAN and LAK are meta-GGAs, and HSE06 is a screened hybrid. A shift is a core electron's binding energy, as XPS sees it, less its element's mean in the perfect cell. An initial-state shift has no hole, and is that of the depth of r²SCAN's 1s level, for the metals too. A shift with the hole comes from the cost in total energy of taking an electron from one atom's O 1s, In 3d, Ga 2p or Zn 2p shell and out of the cell, while the valence electrons relax, without spin, and the atoms and the other core electrons are held. That cost less the 1s level's depth is set against its mean over eight O, or two atoms of that metal, drawn at random from the perfect cell, and the difference is added to the initial-state shift. So a cell's drawn atoms of one element have the same mean shift in every method, and the methods' agreement on the metals is partly by construction. The crystals were relaxed in r²SCAN in VASP, and then run likewise. In, Ga and Zn count as bonded to O within 2.65, 2.35 and 2.5 Å, and to H within 2.45, 2.2 and 2.25, and H to O within 1.3. An initial-state shift can have the wrong sign beside a defect: in our first 450 or so defects, r²SCAN's hole added 0.4 to 1.0 eV at a hydroxyl, and took 0.3 to 1.0 eV from a metal with trapped electrons, 0.2 ± 0.1 from a hydride's metal and 0.1 ± 0.2 from an O beside a vacancy. Beside a charged defect that was alone, with no free carriers, the shifts would be roughly 0.2 eV higher for each positive charge and lower for each negative one, which can be 100% of them, and that isn't added. The few drawn atoms leave the zero of the shifts with a hole unsure by about 0.04 eV, or 8% of a shift of 0.5 eV. In five defects' cells, a cutoff of 600 eV or four k-points moved r²SCAN's shifts by at most 0.01 eV, or 2% of their mean size. Between gases, such shifts were within about 5% of those of PySCF with all electrons, though each metal had only two or three gases. No larger cell was tried, and no second code has repeated a film. Against hydroxyls' measured O 1s shifts in eight crystalline hydroxides and oxyhydroxides, r²SCAN's were 14% (0.16 eV) off on average, mostly too small, which passes our bar of 25%. LAK's and HSE06's were 12% off. In amorphous InGaZnO₄, ZnGa₂O₄ and ZnAl₂O₄, seven separations of O 1s from a metal's line, less the same in that metal's own oxide, were 92% (0.23 eV) off in r²SCAN, which misses that bar, though the sources themselves scatter by 0.1 to 0.3 eV. The shifts of metal–metal bonds in GaSe and InSe had the right sign and were 33% too small, but are too few for a test. No shift at a vacancy or a hydride was checked."], "members": [{"member": "cell 1, In 2 (5 O)", "r²SCAN": -0.4, "LAK": -0.42, "HSE06": -0.4}, {"member": "cell 1, In 20 (5 O)", "r²SCAN": -0.24, "LAK": -0.21, "HSE06": -0.24}, {"member": "cell 2, In 13 (5 O)", "r²SCAN": -0.01, "LAK": -0.03, "HSE06": 0.01}, {"member": "cell 2, In 16 (6 O)", "r²SCAN": 0.09, "LAK": 0.11, "HSE06": 0.07}, {"member": "cell 3, In 10 (5 O)", "r²SCAN": 0.05, "LAK": 0.06, "HSE06": 0.06}, {"member": "cell 3, In 24 (5 O)", "r²SCAN": -0.24, "LAK": -0.25, "HSE06": -0.25}, {"member": "cell 4, In 22 (4 O)", "r²SCAN": 0.15, "LAK": 0.15, "HSE06": 0.16}, {"member": "cell 4, In 24 (5 O)", "r²SCAN": 0.21, "LAK": 0.22, "HSE06": 0.21}, {"member": "cell 5, In 22 (6 O)", "r²SCAN": -0.15, "LAK": -0.15, "HSE06": -0.2}, {"member": "cell 5, In 23 (4 O)", "r²SCAN": 0.46, "LAK": 0.46, "HSE06": 0.51}, {"member": "cell 6, In 22 (6 O)", "r²SCAN": 0.15, "LAK": 0.15, "HSE06": 0.13}, {"member": "cell 6, In 8 (5 O)", "r²SCAN": 0.21, "LAK": 0.21, "HSE06": 0.23}, {"member": "cell 7, In 2 (6 O)", "r²SCAN": 0.33, "LAK": 0.35, "HSE06": 0.32}, {"member": "cell 7, In 23 (5 O)", "r²SCAN": 0.17, "LAK": 0.15, "HSE06": 0.18}], "agreement": {"margin": 0.05, "all methods": {"on_each_member's_sign": {"agree": 12, "disagree": 0, "too_close_to_tell": 2}, "on_each_pair's_order": {"agree": 76, "disagree": 0, "too_close_to_tell": 15}}, "LAK against r²SCAN": {"on_each_member's_sign": {"agree": 12, "disagree": 0, "too_close_to_tell": 2}, "on_each_pair's_order": {"agree": 80, "disagree": 0, "too_close_to_tell": 11}, "mean_difference": 0.00143, "mean_absolute_difference_as_percent_of_the_mean_size": 5.6, "mean_absolute_difference_in_changes_between_members_as_percent_of_their_mean_size": 6.5}, "HSE06 against r²SCAN": {"on_each_member's_sign": {"agree": 12, "disagree": 0, "too_close_to_tell": 2}, "on_each_pair's_order": {"agree": 79, "disagree": 0, "too_close_to_tell": 12}, "mean_difference": 0.000714, "mean_absolute_difference_as_percent_of_the_mean_size": 8.0, "mean_absolute_difference_in_changes_between_members_as_percent_of_their_mean_size": 9.4}}}, {"quantity": "the O 1s shift of an atom drawn at random, with the hole, in eV", "methods_and_checks": ["Plane-wave PAW DFT in VASP 6.6.1, with the potentials In_d, Ga_d_GW, Zn, O and H, at 450 eV, in a periodic amorphous cell of about 72 metal atoms, made self-consistent at the one k-point (¼, ¼, ¼). Each run begins with a rough one in PBEsol, which in a charged cell gives a BRMIX warning, as it starts from neutral atoms. Every run is a single point at a structure that r²SCAN relaxed in our DFT code, in a cell that a learned potential had quenched. r²SCAN and LAK are meta-GGAs, and HSE06 is a screened hybrid. A shift is a core electron's binding energy, as XPS sees it, less its element's mean in the perfect cell. An initial-state shift has no hole, and is that of the depth of r²SCAN's 1s level, for the metals too. A shift with the hole comes from the cost in total energy of taking an electron from one atom's O 1s, In 3d, Ga 2p or Zn 2p shell and out of the cell, while the valence electrons relax, without spin, and the atoms and the other core electrons are held. That cost less the 1s level's depth is set against its mean over eight O, or two atoms of that metal, drawn at random from the perfect cell, and the difference is added to the initial-state shift. So a cell's drawn atoms of one element have the same mean shift in every method, and the methods' agreement on the metals is partly by construction. The crystals were relaxed in r²SCAN in VASP, and then run likewise. In, Ga and Zn count as bonded to O within 2.65, 2.35 and 2.5 Å, and to H within 2.45, 2.2 and 2.25, and H to O within 1.3. An initial-state shift can have the wrong sign beside a defect: in our first 450 or so defects, r²SCAN's hole added 0.4 to 1.0 eV at a hydroxyl, and took 0.3 to 1.0 eV from a metal with trapped electrons, 0.2 ± 0.1 from a hydride's metal and 0.1 ± 0.2 from an O beside a vacancy. Beside a charged defect that was alone, with no free carriers, the shifts would be roughly 0.2 eV higher for each positive charge and lower for each negative one, which can be 100% of them, and that isn't added. The few drawn atoms leave the zero of the shifts with a hole unsure by about 0.04 eV, or 8% of a shift of 0.5 eV. In five defects' cells, a cutoff of 600 eV or four k-points moved r²SCAN's shifts by at most 0.01 eV, or 2% of their mean size. Between gases, such shifts were within about 5% of those of PySCF with all electrons, though each metal had only two or three gases. No larger cell was tried, and no second code has repeated a film. Against hydroxyls' measured O 1s shifts in eight crystalline hydroxides and oxyhydroxides, r²SCAN's were 14% (0.16 eV) off on average, mostly too small, which passes our bar of 25%. LAK's and HSE06's were 12% off. In amorphous InGaZnO₄, ZnGa₂O₄ and ZnAl₂O₄, seven separations of O 1s from a metal's line, less the same in that metal's own oxide, were 92% (0.23 eV) off in r²SCAN, which misses that bar, though the sources themselves scatter by 0.1 to 0.3 eV. The shifts of metal–metal bonds in GaSe and InSe had the right sign and were 33% too small, but are too few for a test. No shift at a vacancy or a hydride was checked."], "members": [{"member": "cell 1, O 108 (Ga2Zn)", "r²SCAN": 0.48, "LAK": 0.5, "HSE06": 0.48}, {"member": "cell 1, O 115 (InGaZn)", "r²SCAN": -0.21, "LAK": -0.23, "HSE06": -0.23}, {"member": "cell 1, O 127 (In3Zn)", "r²SCAN": -0.57, "LAK": -0.56, "HSE06": -0.56}, {"member": "cell 1, O 129 (Ga2Zn)", "r²SCAN": 0.39, "LAK": 0.39, "HSE06": 0.39}, {"member": "cell 1, O 133 (InGaZn)", "r²SCAN": -0.11, "LAK": -0.1, "HSE06": -0.1}, {"member": "cell 1, O 143 (InGa2)", "r²SCAN": -0.32, "LAK": -0.34, "HSE06": -0.32}, {"member": "cell 1, O 155 (In2Zn2)", "r²SCAN": 0.31, "LAK": 0.3, "HSE06": 0.33}, {"member": "cell 1, O 79 (In2Ga2)", "r²SCAN": -0.44, "LAK": -0.44, "HSE06": -0.46}, {"member": "cell 2, O 136 (In3)", "r²SCAN": -0.63, "LAK": -0.62, "HSE06": -0.61}, {"member": "cell 2, O 139 (In4)", "r²SCAN": -0.17, "LAK": -0.16, "HSE06": -0.14}, {"member": "cell 2, O 143 (In2Zn2)", "r²SCAN": -0.45, "LAK": -0.45, "HSE06": -0.47}, {"member": "cell 2, O 146 (In3Zn)", "r²SCAN": -0.06, "LAK": -0.06, "HSE06": -0.05}, {"member": "cell 2, O 160 (In2Zn2)", "r²SCAN": -0.01, "LAK": -0.01, "HSE06": -0.01}, {"member": "cell 2, O 79 (InGaZn)", "r²SCAN": 0.32, "LAK": 0.34, "HSE06": 0.33}, {"member": "cell 2, O 81 (GaZn2)", "r²SCAN": -0.16, "LAK": -0.17, "HSE06": -0.19}, {"member": "cell 2, O 82 (InGaZn2)", "r²SCAN": -0.7, "LAK": -0.72, "HSE06": -0.72}, {"member": "cell 3, O 100 (GaZn3)", "r²SCAN": 0.52, "LAK": 0.51, "HSE06": 0.53}, {"member": "cell 3, O 101 (In3)", "r²SCAN": -0.33, "LAK": -0.31, "HSE06": -0.3}, {"member": "cell 3, O 106 (Ga2Zn)", "r²SCAN": 0.01, "LAK": 0.0, "HSE06": 0.02}, {"member": "cell 3, O 122 (GaZn3)", "r²SCAN": -0.17, "LAK": -0.2, "HSE06": -0.19}, {"member": "cell 3, O 142 (GaZn3)", "r²SCAN": 0.26, "LAK": 0.25, "HSE06": 0.25}, {"member": "cell 3, O 150 (In3Ga)", "r²SCAN": -0.17, "LAK": -0.15, "HSE06": -0.14}, {"member": "cell 3, O 73 (InGaZn)", "r²SCAN": -0.55, "LAK": -0.55, "HSE06": -0.58}, {"member": "cell 3, O 90 (Ga2Zn)", "r²SCAN": -0.16, "LAK": -0.14, "HSE06": -0.17}, {"member": "cell 4, O 100 (In3Zn)", "r²SCAN": -0.04, "LAK": -0.05, "HSE06": -0.02}, {"member": "cell 4, O 111 (In2Zn2)", "r²SCAN": 0.02, "LAK": 0.0, "HSE06": 0.03}, {"member": "cell 4, O 150 (Zn3)", "r²SCAN": 0.02, "LAK": 0.04, "HSE06": 0.0}, {"member": "cell 4, O 157 (InGa2)", "r²SCAN": -0.11, "LAK": -0.1, "HSE06": -0.12}, {"member": "cell 4, O 92 (In2GaZn)", "r²SCAN": 0.1, "LAK": 0.1, "HSE06": 0.11}, {"member": "cell 4, O 97 (In2GaZn)", "r²SCAN": -0.29, "LAK": -0.29, "HSE06": -0.3}, {"member": "cell 4, O 98 (In3Zn)", "r²SCAN": 0.13, "LAK": 0.15, "HSE06": 0.14}, {"member": "cell 4, O 99 (In2Zn2)", "r²SCAN": 0.15, "LAK": 0.14, "HSE06": 0.14}, {"member": "cell 5, O 103 (In2GaZn)", "r²SCAN": 0.72, "LAK": 0.76, "HSE06": 0.76}, {"member": "cell 5, O 132 (In2Zn2)", "r²SCAN": -0.2, "LAK": -0.21, "HSE06": -0.2}, {"member": "cell 5, O 141 (In2Zn2)", "r²SCAN": -0.1, "LAK": -0.12, "HSE06": -0.1}, {"member": "cell 5, O 146 (InGaZn)", "r²SCAN": -0.17, "LAK": -0.15, "HSE06": -0.17}, {"member": "cell 5, O 155 (InZn3)", "r²SCAN": -0.31, "LAK": -0.36, "HSE06": -0.35}, {"member": "cell 5, O 87 (In3Zn)", "r²SCAN": -0.05, "LAK": 0.0, "HSE06": -0.03}, {"member": "cell 5, O 93 (In2Ga2)", "r²SCAN": 0.37, "LAK": 0.41, "HSE06": 0.39}, {"member": "cell 5, O 94 (Zn4)", "r²SCAN": 0.24, "LAK": 0.2, "HSE06": 0.21}, {"member": "cell 6, O 111 (InGaZn)", "r²SCAN": -0.19, "LAK": -0.17, "HSE06": -0.2}, {"member": "cell 6, O 117 (In2Zn)", "r²SCAN": -0.74, "LAK": -0.76, "HSE06": -0.77}, {"member": "cell 6, O 138 (In3Zn)", "r²SCAN": -0.13, "LAK": -0.11, "HSE06": -0.1}, {"member": "cell 6, O 146 (In3Zn)", "r²SCAN": 0.23, "LAK": 0.23, "HSE06": 0.28}, {"member": "cell 6, O 76 (In2GaZn)", "r²SCAN": -0.43, "LAK": -0.42, "HSE06": -0.45}, {"member": "cell 6, O 83 (Ga2Zn2)", "r²SCAN": -0.26, "LAK": -0.29, "HSE06": -0.28}, {"member": "cell 6, O 91 (InGaZn2)", "r²SCAN": 0.54, "LAK": 0.54, "HSE06": 0.55}, {"member": "cell 6, O 93 (In2Zn)", "r²SCAN": -0.48, "LAK": -0.48, "HSE06": -0.47}, {"member": "cell 7, O 100 (Ga2Zn)", "r²SCAN": 0.71, "LAK": 0.72, "HSE06": 0.72}, {"member": "cell 7, O 115 (In2Zn2)", "r²SCAN": -0.44, "LAK": -0.47, "HSE06": -0.47}, {"member": "cell 7, O 133 (InGaZn2)", "r²SCAN": 0.58, "LAK": 0.56, "HSE06": 0.58}, {"member": "cell 7, O 141 (In2Ga)", "r²SCAN": 0.33, "LAK": 0.34, "HSE06": 0.35}, {"member": "cell 7, O 154 (In2GaZn)", "r²SCAN": 0.4, "LAK": 0.38, "HSE06": 0.4}, {"member": "cell 7, O 155 (InZn2)", "r²SCAN": -0.64, "LAK": -0.65, "HSE06": -0.68}, {"member": "cell 7, O 84 (In2Ga2)", "r²SCAN": 0.78, "LAK": 0.82, "HSE06": 0.81}, {"member": "cell 7, O 97 (In3Ga)", "r²SCAN": -0.56, "LAK": -0.56, "HSE06": -0.58}], "agreement": {"margin": 0.05, "all methods": {"on_each_member's_sign": {"agree": 49, "disagree": 0, "too_close_to_tell": 7}, "on_each_pair's_order": {"agree": 1391, "disagree": 0, "too_close_to_tell": 149}}, "LAK against r²SCAN": {"on_each_member's_sign": {"agree": 50, "disagree": 0, "too_close_to_tell": 6}, "on_each_pair's_order": {"agree": 1402, "disagree": 0, "too_close_to_tell": 138}, "mean_difference": 0.000357, "mean_absolute_difference_as_percent_of_the_mean_size": 4.9, "mean_absolute_difference_in_changes_between_members_as_percent_of_their_mean_size": 5.2}, "HSE06 against r²SCAN": {"on_each_member's_sign": {"agree": 49, "disagree": 0, "too_close_to_tell": 7}, "on_each_pair's_order": {"agree": 1403, "disagree": 0, "too_close_to_tell": 137}, "mean_difference": 0.000179, "mean_absolute_difference_as_percent_of_the_mean_size": 5.3, "mean_absolute_difference_in_changes_between_members_as_percent_of_their_mean_size": 5.4}}}, {"quantity": "the Zn 2p shift of an atom drawn at random, with the hole, in eV", "methods_and_checks": ["Plane-wave PAW DFT in VASP 6.6.1, with the potentials In_d, Ga_d_GW, Zn, O and H, at 450 eV, in a periodic amorphous cell of about 72 metal atoms, made self-consistent at the one k-point (¼, ¼, ¼). Each run begins with a rough one in PBEsol, which in a charged cell gives a BRMIX warning, as it starts from neutral atoms. Every run is a single point at a structure that r²SCAN relaxed in our DFT code, in a cell that a learned potential had quenched. r²SCAN and LAK are meta-GGAs, and HSE06 is a screened hybrid. A shift is a core electron's binding energy, as XPS sees it, less its element's mean in the perfect cell. An initial-state shift has no hole, and is that of the depth of r²SCAN's 1s level, for the metals too. A shift with the hole comes from the cost in total energy of taking an electron from one atom's O 1s, In 3d, Ga 2p or Zn 2p shell and out of the cell, while the valence electrons relax, without spin, and the atoms and the other core electrons are held. That cost less the 1s level's depth is set against its mean over eight O, or two atoms of that metal, drawn at random from the perfect cell, and the difference is added to the initial-state shift. So a cell's drawn atoms of one element have the same mean shift in every method, and the methods' agreement on the metals is partly by construction. The crystals were relaxed in r²SCAN in VASP, and then run likewise. In, Ga and Zn count as bonded to O within 2.65, 2.35 and 2.5 Å, and to H within 2.45, 2.2 and 2.25, and H to O within 1.3. An initial-state shift can have the wrong sign beside a defect: in our first 450 or so defects, r²SCAN's hole added 0.4 to 1.0 eV at a hydroxyl, and took 0.3 to 1.0 eV from a metal with trapped electrons, 0.2 ± 0.1 from a hydride's metal and 0.1 ± 0.2 from an O beside a vacancy. Beside a charged defect that was alone, with no free carriers, the shifts would be roughly 0.2 eV higher for each positive charge and lower for each negative one, which can be 100% of them, and that isn't added. The few drawn atoms leave the zero of the shifts with a hole unsure by about 0.04 eV, or 8% of a shift of 0.5 eV. In five defects' cells, a cutoff of 600 eV or four k-points moved r²SCAN's shifts by at most 0.01 eV, or 2% of their mean size. Between gases, such shifts were within about 5% of those of PySCF with all electrons, though each metal had only two or three gases. No larger cell was tried, and no second code has repeated a film. Against hydroxyls' measured O 1s shifts in eight crystalline hydroxides and oxyhydroxides, r²SCAN's were 14% (0.16 eV) off on average, mostly too small, which passes our bar of 25%. LAK's and HSE06's were 12% off. In amorphous InGaZnO₄, ZnGa₂O₄ and ZnAl₂O₄, seven separations of O 1s from a metal's line, less the same in that metal's own oxide, were 92% (0.23 eV) off in r²SCAN, which misses that bar, though the sources themselves scatter by 0.1 to 0.3 eV. The shifts of metal–metal bonds in GaSe and InSe had the right sign and were 33% too small, but are too few for a test. No shift at a vacancy or a hydride was checked."], "members": [{"member": "cell 1, Zn 42 (4 O)", "r²SCAN": -0.05, "LAK": -0.06, "HSE06": -0.05}, {"member": "cell 1, Zn 53 (5 O)", "r²SCAN": -0.23, "LAK": -0.21, "HSE06": -0.22}, {"member": "cell 2, Zn 50 (4 O)", "r²SCAN": -0.18, "LAK": -0.24, "HSE06": -0.18}, {"member": "cell 2, Zn 62 (5 O)", "r²SCAN": 0.4, "LAK": 0.46, "HSE06": 0.4}, {"member": "cell 3, Zn 57 (4 O)", "r²SCAN": 0.2, "LAK": 0.2, "HSE06": 0.21}, {"member": "cell 3, Zn 62 (5 O)", "r²SCAN": -0.09, "LAK": -0.09, "HSE06": -0.1}, {"member": "cell 4, Zn 55 (4 O)", "r²SCAN": 0.09, "LAK": 0.08, "HSE06": 0.09}, {"member": "cell 4, Zn 65 (4 O)", "r²SCAN": 0.03, "LAK": 0.04, "HSE06": 0.03}, {"member": "cell 5, Zn 51 (4 O)", "r²SCAN": 0.23, "LAK": 0.23, "HSE06": 0.23}, {"member": "cell 5, Zn 66 (4 O)", "r²SCAN": 0.27, "LAK": 0.27, "HSE06": 0.27}, {"member": "cell 6, Zn 51 (4 O)", "r²SCAN": -0.14, "LAK": -0.13, "HSE06": -0.13}, {"member": "cell 6, Zn 69 (4 O)", "r²SCAN": -0.01, "LAK": -0.02, "HSE06": -0.02}, {"member": "cell 7, Zn 58 (5 O)", "r²SCAN": -0.04, "LAK": -0.02, "HSE06": -0.01}, {"member": "cell 7, Zn 63 (5 O)", "r²SCAN": -0.34, "LAK": -0.35, "HSE06": -0.36}], "agreement": {"margin": 0.05, "all methods": {"on_each_member's_sign": {"agree": 10, "disagree": 0, "too_close_to_tell": 4}, "on_each_pair's_order": {"agree": 78, "disagree": 0, "too_close_to_tell": 13}}, "LAK against r²SCAN": {"on_each_member's_sign": {"agree": 10, "disagree": 0, "too_close_to_tell": 4}, "on_each_pair's_order": {"agree": 79, "disagree": 0, "too_close_to_tell": 12}, "mean_difference": 0.00143, "mean_absolute_difference_as_percent_of_the_mean_size": 9.6, "mean_absolute_difference_in_changes_between_members_as_percent_of_their_mean_size": 10.7}, "HSE06 against r²SCAN": {"on_each_member's_sign": {"agree": 10, "disagree": 0, "too_close_to_tell": 4}, "on_each_pair's_order": {"agree": 79, "disagree": 0, "too_close_to_tell": 12}, "mean_difference": 0.00143, "mean_absolute_difference_as_percent_of_the_mean_size": 4.3, "mean_absolute_difference_in_changes_between_members_as_percent_of_their_mean_size": 5.0}}}]}